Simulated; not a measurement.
{"formula": "LiCuUTe3", "space_group": "P2_1/m", "property": "Bader charges", "method": {"name": "r²SCAN+rVV10, with Bader's analysis of the density", "program": "our DFT code", "known_error": "In our tests on over 100 crystals, our DFT code's and VASP's mean charges of an element differed by 0.01 e in the median, and by about 0.3 e at most, in perchlorates, where our DFT code's match a calculation with all the electrons."}, "notes": ["Sites are numbered by element in the order of the structure's list, and are given only where an element's atoms differ by 0.05 e or more.", "A Bader charge is not an oxidation state: in a salt it's usually smaller, and in an alloy it also counts how the atoms share the space.", "Our own script averages the atoms' charges, and gives any maximum of the density on a bond between two like atoms of a non-metal or metalloid to those atoms.", "Electrons between the atoms, as in an electride, count as an atom's unless the density has a maximum there.", "The values leave out spin–orbit coupling.", "The remaining notes are on the crystal's structure and ground state.", "A partly filled 5f shell has several states in r²SCAN, and a calculation can end in one that is up to 0.1 eV per atom above the lowest, with another gap and another ranking of the magnetic orders. In our tests, r²SCAN's volumes for metals with moments on uranium ran from 4% too small to 7% too large.", "DFT can miss strong correlation in the 5f bands of uranium, so the real states at the Fermi level may be quite different.", "r²SCAN+rVV10 can give a metal moments that are too large, or that the real one lacks, and can choose the wrong order."], "caution": "The crystal's structure or ground state is in some doubt; see the notes after the results.", "values": {"mean_charges_e": {"Li": 0.89, "Cu": 0.11, "U": 1.71, "Te": -0.9}, "charges_of_unlike_sites_e": {"Te1": -1.08, "Te2": -0.69, "Te3": -0.95}, "mean_basin_volumes_Å3": {"Li": 4.0, "Cu": 14.0, "U": 22.6, "Te": 38.6}}, "structure": {"cell": {"a": 8.444, "b": 4.076, "c": 9.262, "beta": 101.08}, "sites": [["Li", "2e", 0.152, 0.25, 0.1566], ["Cu", "2e", 0.5671, 0.25, 0.5725], ["U", "2e", 0.6777, 0.25, 0.2464], ["Te", "2e", 0.0892, 0.25, 0.8406], ["Te", "2e", 0.2527, 0.25, 0.4824], ["Te", "2e", 0.5936, 0.25, 0.8607]], "relaxed_in": "r²SCAN+rVV10", "starting_structure": "a calculated one from the Alexandria database"}, "ground_state": {"method": "r²SCAN+rVV10", "program": "our DFT code", "energy_above_hull_meV_per_atom": 25, "magnetic_order": "antiferromagnetic", "kind_of_order_is_decided_in_this_method": false}, "notes_on_the_results": {"notes": ["The remaining notes are on the crystal's structure and ground state.", "The ground state's moments on uranium are the spins alone, without the orbital moments that spin–orbit coupling brings. The real moments on uranium, and their order, may be quite different, and in many such metals they vanish.", "The magnetic order is undecided, since the lowest states are too close to rank with confidence."]}, "run_times": {"this_property": ["Our DFT code, r²SCAN+rVV10 single point with Bader charges (24 atoms, 144 k-points, spin-polarised): 14 min on 32 vCPUs (Intel Xeon)."]}}